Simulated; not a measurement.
{"formula": "V5Si3", "space_group": "I4/mcm", "property": "plasma frequency and Fermi velocity", "method": {"name": "r²SCAN", "program": "The DFT code and BoltzTraP2 26.3.1", "known_error": "In our tests on 28 metals, its plasma frequencies missed the measured ones by 13% in the median and were mostly too high, most of all in the magnets Fe and FeSn, at 1.7 and 2.6 times the measured."}, "notes": ["BoltzTraP2 interpolated the bands from 11788 irreducible k-points. The sums over the Fermi surface are at 300 K, without spin–orbit coupling. The plasma frequency is Drude's, unscreened. All electrons are taken to have one mean free path λ, which isn't calculated. Correlations that make electrons heavier are left out.", "The remaining notes are on the crystal's structure and ground state.", "A crystal with this formula and space group has been made, but this one began from another, predicted structure, and needn't have the same arrangement of atoms."], "caution": "The crystal's structure or ground state is in some doubt; see the notes after the results.", "values": {"plasma_frequency_eV": 3.11, "rms_fermi_velocity_1e5_m_per_s": 3.03, "resistivity_times_mean_free_path_1e-16_ohm_m2": 16.0, "lowest_plasma_frequency_eV": 2.99, "highest_plasma_frequency_eV": 3.17, "resistivity_times_mean_free_path_along_best_axis_1e-16_ohm_m2": 15.6, "resistivity_times_mean_free_path_along_worst_axis_1e-16_ohm_m2": 17.1}, "measured": ["Measured: plasma energy 2.9 eV (Drude fit to optical constants)."], "structure": {"cell": {"a": 6.162, "c": 10.958}, "sites": [["V", "4c", 0, 0, 0], ["V", "16l", 0.1657, 0.6657, 0.1515], ["Si", "4a", 0, 0, 0.25], ["Si", "8h", 0.3674, 0.8674, 0]], "relaxed_in": "r²SCAN", "starting_structure": "a calculated one from the Alexandria database"}, "ground_state": {"method": "r²SCAN", "program": "dft", "energy_above_hull_meV_per_atom": 35, "magnetic_order": "none"}, "notes_on_the_results": {"notes": ["The plasma frequency is 3.17 eV in the ab plane and 2.99 along c, with a root mean square of 3.11. On their own k-mesh, these sums have 0.52 states per eV and atom at the Fermi level.", "The resistivity times λ is 15.6 × 10⁻¹⁶ Ω m² in the ab plane and 17.1 along c, with a harmonic mean of 16.0.", "The remaining notes are on the crystal's structure and ground state.", "The crystal lies 35 meV per atom above another structure of this formula, a measured one (COD 1539602) in space group I4/mcm too but with its atoms arranged differently."]}, "run_times": {"this_property": ["r²SCAN single point with band energies, 27 runs (16 atoms, 245 k-points): from 8 s (bands at 50 k-points) to 56 s (bands at 1,072 k-points) on 16 vCPUs (AMD EPYC), summing to 16 min.", "BoltzTraP2, band interpolation and Boltzmann transport, 5 runs (16 atoms, 11 bands): from 6 s (50 irreducible k-points) to 28 s (1,590 irreducible k-points) on 4 vCPUs (AMD EPYC), summing to 56 s.", "BoltzTraP2, band interpolation and Boltzmann transport, 2 runs (16 atoms, 11 bands): 2.6 min (4,408 irreducible k-points) and 12 min (11,788 irreducible k-points) on 32 vCPUs (AMD EPYC).", "Together these used 12 vCPU-hours."]}}